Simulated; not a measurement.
{"formula": "Rb4PuO5", "space_group": "I4/m", "property": "relaxed structure and formation energy", "method": {"name": "r²SCAN+U (U = 1 eV on Pu)", "program": "dft", "known_error": "On 18 oxides and halides of Np and Pu in our tests, each left out of the fit of its elements' energies, it missed measured formation enthalpies by 0.04 eV per atom on average, but, partly against estimated enthalpies, it put some halides 0.05 to 0.27 too low."}, "notes": ["A learned potential took the relaxation's first steps, and DFT finished it. No distortion of lower symmetry was looked for, except any that an order of spins or orbitals brings, so the crystal may be unstable against one.", "The values with spin–orbit coupling rest on a further run, with no atom moved and the spins started along c. All the others leave it out.", "The hull is built from a list of measured and predicted phases of these elements, in the same method. Most of those were relaxed by a learned potential and then loosely by DFT, which in a few left the potential's cell as it was.", "The energies of the metals with a U, and of O₂, F₂ and Cl₂, each have a shift that is fitted to measured formation enthalpies.", "The density takes Pu's mass number as 244.", "A label such as O1 counts that element's sites, in the structure's order.", "The formation energy is relative to bcc Rb, Pu's fitted energy and O₂'s fitted energy.", "The moments on plutonium are the spins alone, without the orbital moment, which opposes the spin and is usually as large or larger. The real moments on plutonium, and their order, may be quite different, or they may vanish.", "Plutonium has no stable isotope, so this crystal is radioactive.", "Its gap is called direct or indirect in the zone of the magnetic cell, which is twice as large as the crystal's primitive cell and folds its bands.", "The formation energy isn't corrected for spin–orbit coupling.", "In our tests on NpO₂ and PuO₂, the gap in r²SCAN+U was 0.9 to 1.4 eV too narrow (against the measured gaps in McCleskey et al., J. Appl. Phys. 113, 013515, 2013).", "With spin–orbit coupling a gap in r²SCAN+U is usually too narrow, so it needn't be nearer the real one than the gap without.", "r²SCAN+U can choose the wrong magnetic order, or give one to a crystal that really has none."], "caution": "Some of these results are doubtful; see the notes after them.", "values": {"formation_energy_eV_per_atom": -2.13, "energy_above_hull_meV_per_atom": 6, "band_gap_eV": 1.52, "gap_is_direct": true, "least_direct_gap_eV": 1.52, "density_g_per_cm3": 4.73, "volume_Å3_per_atom": 23.36, "magnetic_order": "antiferromagnetic", "kind_of_order_is_decided_in_this_method": true, "net_moment_μB_per_formula_unit": 0.0, "band_gap_with_spin_orbit_eV": 1.35, "dimensions_of_bonding": 3, "is_polar": false, "nearest_neighbours_Å": {"Pu–O": 2.02, "Rb–O": 2.79}, "neighbours": {"Rb": "6 O at 2.79 to 3.00 Å", "Pu": "6 O (4 at 2.02 and 2 at 2.22 Å) [PuO₆ octahedron]", "O1": "2 Pu at 2.22 Å (180° apart) and 4 Rb at 2.79 Å", "O2": "1 Pu at 2.02 Å and 5 Rb (1 at 2.85, 2 at 2.95 and 2 at 3.00 Å)"}, "shortest_distances_of_other_pairs_Å": {"Rb–Pu": 3.57, "Rb–Rb": 3.82}, "lowest_mixture_of_other_formulas": [{"formula": "Rb5PuO6", "space_group": "C2/m", "share_of_atoms": 0.6, "formation_energy_eV_per_atom": -2.041, "structure_is_from": "Alexandria"}, {"formula": "Rb3PuO4", "space_group": "P2/c", "share_of_atoms": 0.4, "formation_energy_eV_per_atom": -2.279, "structure_is_from": "Alexandria"}], "energy_above_that_mixture_meV_per_atom": 6}, "structure": {"cell": {"a": 10.256, "c": 4.442}, "sites": [["Rb", "8h", 0.2461, 0.4012, 0], ["Pu", "2a", 0, 0, 0], ["O", "2b", 0, 0, 0.5], ["O", "8h", 0.0762, 0.1818, 0]], "relaxed_in": "r²SCAN+U (U = 1 eV on Pu)", "before_relaxation": {"source": "a guess, made by putting other elements into another crystal's structure, and relaxing or resizing it with learned potentials", "space_group": "I4/m", "cell": {"a": 10.346, "c": 4.416}, "sites": [["Rb", "8h", 0.248, 0.4008, 0], ["Pu", "2a", 0, 0, 0], ["O", "2b", 0, 0, 0.5], ["O", "8h", 0.0774, 0.178, 0]]}}, "notes_on_the_results": {"notes": ["Through its 6 O, Pu shares corners with 2 Pu (Pu–O–Pu 180°). That count leaves out Rb.", "Another structure of this formula, one from Alexandria in space group I4, lies 17 meV per atom above the crystal.", "The relaxed crystal is itself among the listed phases, one built by analogy with a form of Tl₄PuO₅.", "An order of the f orbitals shifts atoms by up to 0.01 Å, which is averaged out in the structure that is given.", "Occupations of the f shells' natural orbitals, out of 1 for each spin, with U = 1 eV on Pu: Pu, majority 0.99, 0.98, 0.55, 0.49, 0.25, 0.23, 0.18 and minority 0.31, 0.30, 0.19, 0.15, 0.14, 0.09, 0.00. These 5f orbitals are found without spin–orbit coupling, which would mix them, so the real states are combinations of them.", "The electrons with a U may settle in several states, and this is the lowest that a search found in this cell. The orbitals with a U have less symmetry than the starting structure, and the atoms were free to follow."]}, "run_times": {"relaxation_and_ground_state": ["The learned potential PET-OMat, first guess at the structure, which DFT may not use (10 atoms): 9 s on 4 vCPUs (AMD EPYC).", "r²SCAN+U single point, 13 runs: from 10 s (10 atoms, 24 k-points, light settings) to 76 s (10 atoms, 48 k-points, spin-polarised) on 4 vCPUs (Intel Xeon), summing to 9.2 min.", "r²SCAN+U single point, 4 runs (spin-polarised): from 11 s (20 atoms, 18 k-points, light settings) to 46 s (20 atoms, 96 k-points) on 16 vCPUs (Intel Xeon), summing to 93 s.", "r²SCAN+U search for the lowest filling of the orbitals, 3 runs (spin-polarised, light settings): from 53 s (20 atoms, 8 k-points) to 1.9 min (10 atoms, 24 k-points) on 4 vCPUs (Intel Xeon), summing to 4.0 min.", "r²SCAN+U relaxation, 5 runs (10 atoms, spin-polarised): from 21 s (45 k-points, 6 steps) to 72 s (48 k-points, 6 steps) on 16 vCPUs, summing to 3.9 min.", "r²SCAN+U single point with band energies, 3 runs (20 atoms, spin-polarised): from 17 s (18 k-points, bands at 12 k-points) to 1.7 min (96 k-points, bands at 68 k-points) on 16 vCPUs, summing to 2.7 min.", "r²SCAN+U+SOC single point with band energies, 2 runs (20 atoms, 18 k-points): 4.2 min (bands at 12 k-points) and 35 min (with a search for the band edges over many further k-points) on 16 vCPUs (Intel Xeon).", "Together these used 14 vCPU-hours."]}}